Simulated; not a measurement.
{"formula": "PbTe", "space_group": "Fm-3m", "property": "surface energy and band edges", "of": {"face": "(2 1 0)", "termination": "PbTe, with PbTe at 1.45 Å beneath it as cut"}, "method": {"name": "r²SCAN+rVV10 on a slab, with HSE06 for the band edges that are marked so", "program": "dft", "known_error": "In our tests on ten faces, ionisation energies were on average 0.4 eV off in HSE06 and 0.8 in r²SCAN, and up to 1.1 and 1.7 too low (MgO), and seven faces' affinities 0.3 and 0.4 eV off on average, and up to 0.9 and 1.2; the surface energy is untested."}, "notes": ["The cut breaks 12.7 Pb–Te (3.25 Å) bonds per nm², for the two new faces together.", "The slab is bare and stoichiometric. A learned potential (PET-OMat) chose its cut and starting positions, from which r²SCAN+rVV10 relaxed it, with its middle held. A reconstruction may have been missed.", "The remaining notes are on the crystal's structure and ground state.", "The ground state's two gaps alone don't show whether spin–orbit coupling has inverted the bands.", "Without spin–orbit coupling, the gap in r²SCAN+rVV10 of a compound of Pb, Bi or Po can be far wider than the real one, as it is in PbTe and Bi₂Te₃.", "With spin–orbit coupling a gap in r²SCAN+rVV10 is usually too narrow, unless the bands are inverted, so it needn't be nearer the real one than the gap without."], "caution": "Some of these results are doubtful; see the notes after them.", "values": {"surface_energy_J_per_m2": 0.44, "ionisation_energy_eV": 4.76, "electron_affinity_eV": 3.74, "ionisation_energy_hse06_eV": 4.83, "electron_affinity_hse06_eV": 3.68, "gap_at_face_eV": 1.02, "tensile_surface_stress_averaged_over_directions_N_per_m": 0.2, "outer_atoms_move_out_from_slab_middle_A": {"Pb": -0.23, "Te": 0.01}}, "measured": ["The measured electron affinity is 4.6 ± 0.3 eV, by photoemission (Spicer and Lapeyre, Physical Review, 1965).", "A measured value depends on the face, and on how clean and flat the surface was.", "Measured on TePb (Fm-3m): electron affinity 4.6 eV (photoemission).", "Measured on PbTe (cubic, Fm-3m): electron affinity 4.6 eV (298 K).", "Measured on PbTe (Fm-3m): electron affinity 4.7 eV.", "Measured on PbTe (Fm-3m): ionisation energy 5 eV (photoemission threshold)."], "structure": {"cell": {"a": 6.49}, "sites": [["Pb", "4a", 0, 0, 0], ["Te", "4b", 0.5, 0.5, 0.5]], "relaxed_in": "r²SCAN+rVV10", "starting_structure": "a calculated one from the Materials Project", "slab": {"atoms": 30, "thickness_A": 21.8, "surface_cell": {"a": 6.49, "b": 7.95, "gamma": 114.1}}}, "ground_state": {"method": "r²SCAN+rVV10", "program": "dft", "energy_above_hull_meV_per_atom": 0, "magnetic_order": "none"}, "notes_on_the_results": {"notes": ["The final run, on a finer mesh than the relaxation's, leaves forces of up to 0.13 eV/Å, so the moves are rough.", "The values leave out spin–orbit coupling, which takes the crystal's gap from 1.02 to 0.09 eV, and can move both band edges. If it inverts the bands, the real face may have states that cross the gap.", "Another cut of this face gives 0.46 J/m².", "The remaining notes are on the crystal's structure and ground state.", "The crystal's relaxation began in space group Pnma with 8 atoms in the primitive cell, and ended within 0.03 Å of the higher symmetry of space group Fm-3m."]}, "run_times": {"this_property": ["The learned potential PET-OMat, first guess at the structure, which DFT may not use (2 atoms): 10 s on 4 vCPUs (Intel Xeon).", "The learned potential PET-OMat, screening and relaxations of candidate slabs, 3 runs (at most 128 atoms): from 21 s (1 face) to 39 s (8 faces) on 16 vCPUs, summing to 88 s.", "r²SCAN+rVV10 relaxation in a fixed cell, 2 runs (16 k-points, cell with vacuum): 51 s (10 atoms, 4 steps) and 84 s (14 atoms, 3 steps) on 4 vCPUs (AMD EPYC).", "r²SCAN+rVV10 relaxation in a fixed cell, 8 runs (cell with vacuum): from 52 s (16 atoms, 12 k-points, 4 steps) to 7.6 min (60 atoms, 6 k-points, 4 steps) on 16 vCPUs (AMD EPYC), summing to 24 min.", "r²SCAN+rVV10 single point, 12 runs: from 4 s (2 atoms, 200 k-points) to 90 s (22 atoms, 4 k-points, cell with vacuum) on 4 vCPUs, summing to 6.2 min.", "r²SCAN+rVV10 single point, 7 runs (cell with vacuum): from 28 s (24 atoms, 15 k-points) to 3.8 min (60 atoms, 8 k-points) on 16 vCPUs (AMD EPYC), summing to 9.3 min.", "r²SCAN+rVV10 single point with band energies, 5 runs (cell with vacuum): from 17 s (14 atoms, 25 k-points, bands at 17 k-points) to 6.8 min (60 atoms, 8 k-points, bands at 14 k-points) on 16 vCPUs (AMD EPYC), summing to 10 min.", "r²SCAN+rVV10 single point with band energies, 2 runs (2 atoms, bands at 1 k-point): 4 s (6×6×6 k-mesh) and 4 s (5×5×5 k-mesh) on 4 vCPUs (Intel Xeon).", "HSE06 single point with band energies (2 atoms, 6×6×6 k-mesh, bands at 1 k-point): 6 s on 16 vCPUs (AMD EPYC).", "HSE06 single point, 4 runs (cell with vacuum): from 32 s (10 atoms, 9 k-points) to 5.9 min (22 atoms, 4 k-points) on 16 vCPUs (AMD EPYC), summing to 13 min.", "HSE06 single point (44 atoms, 2 k-points, cell with vacuum): 11 min on 32 vCPUs (AMD EPYC).", "Together these used 22 vCPU-hours.", "These runs were for 5 cuts of its faces together."]}}